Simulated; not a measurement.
{"property": "binding of a point defect to a dislocation", "host": "AlAs", "host_structure": "zinc-blende", "dislocation": "30° Shockley partial", "burgers_vector": "1/6⟨112⟩, 2.32 Å long", "line": "⟨110⟩", "glide_plane": "{111}", "core": "As core", "form": "glide set, with its core atoms paired along the line", "defect": "Zn in place of Al", "series": ["Substitutes for Al, and its vacancy, at the 30° Shockley partial (As core) in AlAs, by defect", "Zn in place of Al at the dislocations of AlAs, by dislocation"], "definition": "The defect's energy in the perfect crystal less that at its best place found at the core, each over the same cell without it, so that a positive value means attraction. The defect is defined by the atoms added and removed, and may take any shape. The main value has the Fermi level at the middle of each method's own gap, and on each side the charge that HSE06 makes stable there, among those found. The cores' own bands keep their filling.", "cell": "A periodic cell of 576 atoms, 16.1 Å long along the line, has two straight dislocations of opposite sign, joined by a ribbon of intrinsic stacking fault. Each lies 19 Å from the nearest other, and the cell was strained to cancel its mean stress, except along the line. The two cores are chemically unlike, and can carry opposite charges, which shifts each one's electrostatic potential. One dislocation takes the defect.", "method": "Plane-wave PAW DFT in our DFT code, at 0 K, with no vibrations or spin–orbit coupling. Every run has a cutoff of 330 eV (the middle of its fade, and below the program's default for many elements), with our DFT code's larger frozen core for As, and Gaussian smearing of 0.01 eV. r²SCAN relaxed the structures, at its own lattice. The values in HSE06 and a dielectric-dependent r²SCAN hybrid (12.1% exact exchange, which is 1/ε∞ in r²SCAN) are single points on those. Each supercell's energy follows our DFT code's search for lower electronic states, magnetic ones included. The reference is a perfect supercell of 576 atoms with the same length along the line. Forces are under 0.02 eV/Å, at the k-point (¼, ¼, ¼). Charged cells have Kumagai and Oba's correction, with r²SCAN's static permittivity (a mean of 10.3), and the two cells are aligned by the potential at the atoms farthest from the cores. A charge counts only where our own test finds its carriers bound to the defect, and not spread through the cell or along a core. A carrier that only a hybrid's own relaxation would trap is missed.", "search": "At the core the learned potential PET-MAD made 67 relaxations, from unlike sites and from random leaps. At each charge of the main search another learned potential relaxed 47 starts. DFT relaxed 22 structures: the lowest of those and some sites picked for their strain or bonding, and at other charges its own lowest and some with a bond opened. The perfect crystal was searched likewise, with 6 in DFT.", "known_errors": "This kind of calculation missed its small check against measurements. In Si, r²SCAN binds neutral O 44% and neutral B 90% more strongly than measured, and neutral Au 53% more weakly, though measurements average over sites. A weaker check of sites, mostly against images of nitride alloys, passed with 9 of 10: in eight cases in GaN, AlN and diamond (four from one experiment) r²SCAN puts the solute on the observed side of the core, as its size alone would, and in GaN it picks the dislocation that gathers more Al, but not the one that gathers more Mg. Binding energies in other hosts, and the charge levels, are unchecked. In 15 repeats, a cell with 1.8 times the atoms changed r²SCAN's binding by 0.025 eV (3%) on average, and by up to 0.08 eV (20%) for a charged dopant in GaAs. In 5, a longer line changed it by 0.016 eV (1%) on average. In 29 random cases, two searches from different seeds, one twice as wide and neither with exchanges of atoms, gave main values within 0.05 eV in 25. For a vacancy and an interstitial in SiC they differed by 0.6 and 0.7 eV (19 and 66%). In 6 cases the energy at some charge differed by over 0.1 eV, so the other charges and the levels are less sure. On 67 bindings in 14 semiconductors, r²SCAN in VASP differed by 0.024 eV (2%) on average, and at most by 0.18 eV (43%), for Cu in InP. That leaves out five in which VASP ended in another spin state, and those in which it gave no value. In 58 tests of r²SCAN, PBEsol and RPBE on small cells, these settings gave forces within 0.5% of those at 600 eV with the default cores.", "doubts": ["A charged defect's binding here includes the electrostatic potential of a charged line, which depends on the distance to the other core, and in a real crystal on its screening."], "charge": {"at_the_core": -1, "in_the_perfect_crystal": -1}, "binding_energy_eV": {"r²SCAN": 0.39, "HSE06": 0.41, "dielectric-dependent r²SCAN hybrid": 0.41}, "agreement": "All find attraction. They span 0.02 eV, or 5% of their mean size.", "by_charge": {"+1": {"r²SCAN at the core": "changes the other dislocation's bonds, probably by passing carriers to it", "r²SCAN in the perfect crystal": "leaves holes in a band"}, "0": {"r²SCAN at the core": "leaves holes in a band", "r²SCAN in the perfect crystal": "4 As at 2.44–2.47 Å, 0.9 μB"}, "−1": {"r²SCAN at the core": "4 As at 2.46–2.54 Å, 0.0 μB", "r²SCAN in the perfect crystal": "4 As at 2.45 Å, 0.0 μB", "binding_eV": {"r²SCAN": 0.39, "HSE06": 0.41}}, "−2": {"r²SCAN at the core": "4 As at 2.47–2.54 Å, 1.0 μB, but not stable while the clean core is neutral, so the core itself may hold these carriers", "r²SCAN in the perfect crystal": "not calculated"}, "−3": {"r²SCAN at the core": "4 As at 2.43–2.55 Å, 0.0 μB, but not stable while the clean core is neutral, so the core itself may hold these carriers", "r²SCAN in the perfect crystal": "not calculated"}}, "charge_levels": {"about": "Transitions between the charges that count, in eV above the perfect crystal's valence edge, so with no shallow, hydrogen-like ones. HSE06 has only the charges that r²SCAN makes stable in or near its gap, at the core or in the crystal. The core's are given only within the window in which the clean core stays neutral, as judged by the clean array's bands and by opening a bond to trap two carriers.", "r²SCAN": {"crystal's_gap": 1.81, "in_the_perfect_crystal": {"0/−1": 0.1}, "window": [0.69, 1.05], "at_the_core": "none found", "binding_eV_with_the_Fermi_level_at_the_window's_ends": [0.39, 0.39]}, "HSE06": {"crystal's_gap": 2.09, "in_the_perfect_crystal": {"0/−1": 0.12}, "window": [0.68, 1.34], "at_the_core": "none found", "binding_eV_with_the_Fermi_level_at_the_window's_ends": [0.41, 0.41]}}, "by_place": {"about": "r²SCAN's binding at each unlike place that it relaxed, with the charge −1 there and in the perfect crystal.", "columns": ["x from the core's middle (Å)", "y", "the clean site's volume (% over the crystal's)", "nearest atoms", "binding (eV)"], "rows": [[1.9, 0.1, 7.8, "4 As at 2.46–2.54 Å", 0.39], [-2.3, 0.1, 7.2, "4 As at 2.47–2.53 Å", 0.38], [0.4, 3.3, 3.2, "4 As at 2.43–2.56 Å", 0.29], [0.4, 3.3, 3.2, "4 As at 2.43–2.56 Å", 0.28], [2.0, 0.1, -0.8, "4 As at 2.43–2.47 Å", 0.25], [1.0, -6.7, -2.7, "4 As at 2.42–2.44 Å", 0.02], [-8.9, 10.0, 0.1, "4 As at 2.45–2.46 Å", -0.02, "between the dislocations"]]}, "structures_in_r²SCAN": {"about": "Of the main states. Atoms are given in Å from the guest, with z along the line, and at the core y normal to {111}. The crystal's nearest neighbours are 2.46 Å apart. A Löwdin charge depends on its basis, and suits only a comparison of the two places.", "clean_core": {"period_ang": 8.03, "in_8.03_ang_of_line": {"rings_of_3_4_5_or_7_atoms": {"5": 3}, "atoms_without_their_four_usual_neighbours": {"As bonded to 3 Al and 1 As": 2}}, "shortest_and_longest_bonds_ang": {"Al–As": [2.41, 2.55], "As–As": [2.53, 2.53]}, "least_and_greatest_bond_angle_deg": [91, 125]}, "at_the_core": {"ang_from_the_core's_middle": 1.9, "side": "level with its middle", "clean_site's_Voronoi_volume_percent_over_the_crystal's": 7.8, "clean_site's_neighbours": {"As": 4}, "electron's_potential_energy_at_the_clean_site_over_the_far_atoms'_eV": -0.46, "nearest_atoms": "4 As at 2.46–2.54 Å", "ang_off_its_site": 0.01, "host_atoms_that_moved_over_0.3_bonds": 0, "Lowdin_charge_e": 1.25, "moment_added_to_the_cell_muB": 0.0, "charge_correction_eV": 0.08, "atoms": ["Zn 0.00 0.00 0.00", "As 1.33 -0.87 1.89", "As -0.27 2.39 -0.59", "As 1.10 -0.81 -2.08", "As -2.11 -0.98 1.02", "Al -1.47 3.21 1.33", "Al 0.14 -0.01 3.80", "Al 2.04 3.25 -0.47", "Al 3.55 0.00 1.81", "Al -2.12 -3.37 0.39", "Al 1.30 -3.24 -1.98", "Al 3.40 0.00 -2.20", "Al 1.37 -3.30 2.06", "As -0.22 2.41 3.41", "Al 0.16 0.00 -4.20", "As -2.07 -1.01 3.54", "Al -4.27 0.02 0.72", "Al -1.44 3.21 -2.64", "As 3.30 2.45 1.56"]}, "in_the_perfect_crystal": {"nearest_atoms": "4 As at 2.45 Å", "ang_off_its_site": 0.0, "host_atoms_that_moved_over_0.3_bonds": 0, "Lowdin_charge_e": 1.26, "moment_added_to_the_cell_muB": 0.0, "charge_correction_eV": 0.08, "atoms": ["Zn 0.00 0.00 0.00", "As 1.16 -0.82 2.00", "As 1.16 -0.82 -2.00", "As 0.00 2.45 0.00", "As -2.31 -0.82 0.00", "Al 0.02 -0.02 3.99", "Al 2.28 3.28 0.00", "Al -2.33 -3.25 0.00", "Al 3.45 -0.02 2.02", "Al -1.14 3.28 1.98", "Al 0.02 -0.02 -3.99", "Al 1.16 -3.25 2.02", "Al -1.14 3.28 -1.98", "Al 3.45 -0.02 -2.02", "Al -3.47 -0.02 1.98", "Al 1.16 -3.25 -2.02", "Al -3.47 -0.02 -1.98"]}}, "run_times": ["r²SCAN relaxation of the host alone in the dipole's cell, with a search for lower electronic states, in our DFT code (576 atoms): 28 s on one H100.", "a search of a defect's sites and shapes, with the learned potential PET-MAD, 2 runs (576 atoms): 162 to 182 s each on 16 vCPUs (Intel Xeon).", "r²SCAN relaxation of the defect in the dipole's cell, with a search for lower electronic states, in our DFT code, 22 runs (576 atoms): 28 to 145 s each on one H100.", "relaxations with a learned potential, and not DFT, 8 runs (576 atoms): 3 to 9 s each on one shared H100.", "r²SCAN relaxation of the host after the guest has left, in the dipole's cell, with a search for lower electronic states, in our DFT code (576 atoms): 47 s on one H100.", "HSE06 single point of the defect in the dipole's cell, with a search for lower electronic states, in our DFT code, 3 runs (576 atoms): 50 to 52 s each on one H100.", "HSE06 single point of the host alone in the dipole's cell, with a search for lower electronic states, in our DFT code (576 atoms): 48 s on one H100.", "r²SCAN relaxation of carriers that the clean core traps, in the dipole's cell, with a search for lower electronic states, in our DFT code, 2 runs (576 atoms): 32 to 42 s each on one H100.", "HSE06 single point of carriers that the clean core traps, in the dipole's cell, with a search for lower electronic states, in our DFT code (576 atoms): 60 s on one H100.", "dielectric-dependent r²SCAN hybrid single point of the defect in the dipole's cell, with a search for lower electronic states, in our DFT code (576 atoms): 69 s on one H100.", "dielectric-dependent r²SCAN hybrid single point of the host alone in the dipole's cell, with a search for lower electronic states, in our DFT code (576 atoms): 67 s on one H100.", "r²SCAN relaxation of the host alone in the perfect supercell, with a search for lower electronic states, in our DFT code (576 atoms): 24 s on one H100.", "r²SCAN relaxation of the defect in the perfect supercell, with a search for lower electronic states, in our DFT code, 6 runs (576 atoms): 28 to 52 s each on one H100.", "HSE06 single point of the defect in the perfect supercell, with a search for lower electronic states, in our DFT code, 2 runs (576 atoms): 50 to 63 s each on one H100.", "HSE06 single point of the host alone in the perfect supercell, with a search for lower electronic states, in our DFT code (576 atoms): 50 s on one H100.", "dielectric-dependent r²SCAN hybrid single point of the defect in the perfect supercell, with a search for lower electronic states, in our DFT code (576 atoms): 72 s on one H100.", "dielectric-dependent r²SCAN hybrid single point of the host alone in the perfect supercell, with a search for lower electronic states, in our DFT code (576 atoms): 72 s on one H100."]}